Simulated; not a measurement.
{"material": "amorphous Dy₀.₈Mg₀.₂O₁.₄ on GaN", "family": "amorphous insulators on GaN and silicon carbide", "design": {"channel": "GaN", "host": "Dy", "guest": "Mg", "share": 0.2, "nitrogen": 0}, "what": "band alignment of amorphous Dy₀.₈Mg₀.₂O₁.₄ on GaN(0001)", "method": "The line-up is the mean of 10 stacks in r²SCAN, and the insulator's edges are the median of 6 vibrating cells in dielectric-dependent PBE0. All were quenched with the learned potential PET-MAD. The channel's edges are HSE06's, with spin–orbit coupling. The code is our DFT code, but for the channel's lattice and spin–orbit shift and the permittivity, which are VASP's. The interfaces are abrupt, with no interlayer. A stack has a gap if r²SCAN gives it over 0.3 eV at its one k-point. The others are averaged in, and the barriers are unsound if they are the majority. The optical permittivity is from r²SCAN in VASP.", "check_against_measurements": {"summary": "Barriers for holes were compared with 18 photoemission values from three groups, mostly of simple oxides on GaN. A change of insulator within one group's values was 0.63 eV off, against 1.03 eV for predicting no change, but among the metal oxides alone it was hardly better than predicting no change. Barriers for electrons failed the same check (1.6 eV off, no better than no change), and oxynitrides, the interface's own dipole and the other properties are unchecked.", "properties": {"barrier for holes": {"bar": "missed, with an error in a change of 0.63 eV, where 0.5 was allowed and predicting no change gives 1.03", "least_change_taken_as_resolved": "0.65 eV"}}, "failed": {"barrier for electrons": "an error in a change of 1.63 eV, against a bar of 0.50 and 1.60 for predicting no change"}}, "caveats": ["The learned potential treated Dy as Y. DFT has Dy with its 4f shell in the core, so the edges leave out any 4f levels.", "The hybrid's gaps of these glasses can miss those of real films by about 2 eV either way. Silica's is 9.9 eV against a measured 8.9 (Afanas'ev and Stesmans, 2000), and MgO's barriers on GaN are 2.3 eV for holes and 0.1 for electrons, against a measured 1.2 and 2.8 (Supardan and colleagues, 2019)."], "caution": "Some of these results are doubtful; see the notes after them.", "percent_of_stacks_with_a_gap": 100.0, "channel_gap_ev": 3.154, "values": {"electron_barrier_ev": 1.329, "hole_barrier_ev": 0.941, "insulator_gap_ev": 5.424, "density_g_cm3": 7.581, "optical_permittivity": 3.74}, "standard_errors_of_sampling": {"electron_barrier_ev": 0.175, "hole_barrier_ev": 0.171, "insulator_gap_ev": 0.091, "density_g_cm3": 0.08, "optical_permittivity": 0.024}, "definitions": "The barrier for holes is the channel's valence edge less the insulator's, and that for electrons is the insulator's conduction edge less the channel's. By our own rule, the glass's valence edge passes over one filled level for every 20 anions, which in oxides usually puts it 0.2 to 0.7 eV under the highest, and with nitrogen can put it further. Its conduction edge passes over up to as many empty levels that are spread over fewer than ten atoms.", "notes_on_the_results": {"known_limit": "Against 12 measured cases on GaN and SiC, ten of this method's conduction edges were within about 0.8 eV, as often high as low. MgO's was about 3 eV too low, and that of an oxide of Al and Ti 1.5 eV too high. So a change in the barrier for electrons between insulators was no better than predicting none. Where our DFT code holds a lanthanide's 4f shell in the core, it uses pslibrary's PAW files with an added f projector. That projector was set by agreement with VASP, so a repeat in VASP isn't wholly independent. "}, "run_times": ["r²SCAN and HSE06 on the channel's crystal in our DFT code (4 atoms): 11 s on 16 vCPUs (Intel Xeon).", "melt, quench and vibrations of the glass with PET-MAD, 6 runs (96 atoms): 2,315 to 2,962 s each on 4 vCPUs (AMD EPYC).", "r²SCAN relaxation of the glass in our DFT code, 6 runs (96 atoms): 80 to 726 s each on 16 vCPUs (AMD EPYC, Intel Xeon).", "levels of the glass in our DFT code, once with HSE06 and twice with dielectric-dependent PBE0, 6 runs (96 atoms): 178 to 301 s each on 16 vCPUs (AMD EPYC, Intel Xeon).", "melt and quench of the insulator on the channel with PET-MAD, 10 runs (285 atoms): 971 to 2,263 s each on 16 vCPUs (AMD EPYC, Intel Xeon).", "r²SCAN relaxation of the stack in our DFT code, 10 runs (375 atoms): 327 to 1,827 s each on 16 vCPUs (AMD EPYC, Intel Xeon)."]}